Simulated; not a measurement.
{"formula": "Sr2BiCrO6", "space_group": "C2/m", "property": "magnetic ground state among collinear orders", "method": {"name": "r²SCAN+U (U = 1 eV on Cr)", "program": "dft", "known_error": "On oxides and halides with a U in our tests, it told rightly whether a magnet has a net moment or is an antiferromagnet in 158 of 184, missed measured ordered moments by 0.3 μB on average, and gave an order to 10 of 11 that really have none. Its competing phases and elements may have used any of our builds. Put on one zero, their energies agreed within 0.13 meV per atom in nine of ten, but about one magnetic run in fifty ended in another state."}, "notes": ["The moments are spins alone, and a site's is that within a sphere whose radius is about 0.4 of its atom's shortest bond.", "The values with spin–orbit coupling rest on a further run, with no atom moved and the spins started along c. All the others leave it out.", "In our tests on oxides, the gap in r²SCAN with a U missed measured ones by 0.5 eV on average, and was about as often too wide as too narrow."], "caution": "Some of these results are doubtful; see the notes after them.", "values": {"magnetic_order": "ferromagnetic", "kind_of_order_is_decided_in_this_method": true, "net_moment_μB_per_formula_unit": 3.0, "magnetisation_T": 0.27, "site_moments_μB": {"Cr": 2.43}, "with_spin_orbit": {"sizes_of_spin_moments_μB": {"Cr": 2.43}, "net_spin_moment_μB_per_formula_unit": 3.0}, "without_it_on_the_same_k_points": {"sizes_of_spin_moments_μB": {"Cr": 2.43}, "net_spin_moment_μB_per_formula_unit": 3.0}, "list_of_orders": [{"order": "parallel spins", "energy_meV_per_magnetic_atom": 0}, {"order": "spins opposed in none of the Cr–Cr pairs at 5.67 Å, half at 5.69 Å and half at 5.75 Å", "energy_meV_per_magnetic_atom": 2.5}, {"order": "spins opposed in none of the Cr–Cr pairs at 5.67 Å, all at 5.69 Å and all at 5.75 Å", "energy_meV_per_magnetic_atom": 5.4}, {"order": "spins opposed in 2/3 of the Cr–Cr pairs at 5.67 Å, half at 5.69 Å and none at 5.75 Å", "energy_meV_per_magnetic_atom": 5.5}]}, "structure": {"cell": {"a": 9.822, "b": 5.672, "c": 5.75, "beta": 125.5}, "sites": [["Sr", "4i", 0.2484, 0, 0.741], ["Bi", "2a", 0, 0, 0], ["Cr", "2d", 0, 0.5, 0.5], ["O", "4i", 0.2561, 0, 0.1807], ["O", "8j", 0.0419, 0.2553, 0.298]], "relaxed_in": "r²SCAN+U (U = 1 eV on Cr)", "starting_structure": "a calculated one from the Alexandria database"}, "ground_state": {"method": "r²SCAN+U", "program": "dft", "energy_above_hull_meV_per_atom": 83}, "notes_on_the_results": {"notes": ["By their coarse meshes of k-points, the list's energies can be several meV off.", "This is the lowest state found from eight collinear starts. The list's distances and energies, per Cr, are from rougher runs with fewer k-points, on the structure relaxed from parallel spins. With the full k-points, and relaxed only where that promised a gain, the best other state of short period (spins opposed in none of the pairs at 5.67 Å, all at 5.69 Å and all at 5.75 Å) lies 5.5 meV per Cr higher. An order that turns over less often, as with two layers up and two down, or unevenly, as with one spin in four, lies closer to parallel spins, at +2.7 meV per Cr with the full k-points, but isn't counted as the best other state. The list leaves out further states, from +5.9 up."]}}